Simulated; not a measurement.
{"formula": "Sc5In2Bi2", "space_group": "Cmce", "property": "magnetic ground state among collinear orders", "method": {"name": "r²SCAN+rVV10", "program": "dft", "known_error": "On metals with no moment on V to Ni or in an f shell in our tests, it told rightly whether a magnet has a net moment or is an antiferromagnet in 4 of 7, gave moments to 7 of 18 that have no magnetic order, and made weak magnets' moments several times too large. Its competing phases and elements may have used any of our builds. Put on one zero, their energies agreed within 0.13 meV per atom in nine of ten, but about one magnetic run in fifty ended in another state."}, "notes": ["The moments are spins alone, and a site's is that within a sphere whose radius is about 0.4 of its atom's shortest bond.", "A label such as Sc1 counts that element's sites, in the structure's order.", "The values with spin–orbit coupling rest on a further run, with no atom moved and the spins started along c. All the others leave it out.", "The polarisation is averaged over about 0.1 eV."], "caution": "Some of these results are doubtful; see the notes after them.", "values": {"magnetic_order": "ferromagnetic", "kind_of_order_is_decided_in_this_method": false, "net_moment_μB_per_formula_unit": 0.82, "magnetisation_T": 0.043, "site_moments_μB": {"Sc1": 0.15, "Sc2": 0.1}, "spin_polarisation_at_fermi_level_percent": 27, "with_spin_orbit": {"net_spin_moment_μB_per_formula_unit": 0.8}, "without_it_on_the_same_k_points": {"net_spin_moment_μB_per_formula_unit": 0.8}, "list_of_orders": [{"order": "parallel spins", "energy_meV_per_magnetic_atom": 0}, {"order": "no moments", "energy_meV_per_magnetic_atom": 1.5}]}, "structure": {"cell": {"a": 14.816, "b": 7.724, "c": 7.727}, "sites": [["Sc", "4a", 0, 0, 0], ["Sc", "16g", 0.1316, 0.1667, 0.3341], ["In", "8f", 0, 0.1334, 0.6325], ["Bi", "8d", 0.2055, 0, 0]], "relaxed_in": "r²SCAN+rVV10", "starting_structure": "a calculated one from the Alexandria database"}, "ground_state": {"method": "r²SCAN+rVV10", "program": "dft", "energy_above_hull_meV_per_atom": 0}, "notes_on_the_results": {"notes": ["By their coarse meshes of k-points, the list's energies can be several meV off.", "The magnetic order is undecided, since the lowest states are too close to rank with confidence. One of them has no moments, and the values are for another. DFT often gives a metal weak moments that the real one lacks, so this one's may not be real.", "This is the lowest state found from eight collinear starts. The list's distances and energies, per Sc, are from rougher runs with fewer k-points, on the structure relaxed from parallel spins. With the full k-points, and relaxed only where that promised a gain, the best other state lies 1.4 meV per Sc higher.", "It isn't a half-metal: the minority spin has a gap of 0.12 eV, but the Fermi level lies 0.06 eV above it."]}}